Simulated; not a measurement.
{"formula": "Li2HfO3", "space_group": "C2/c", "property": "large polarons", "method": {"name": "r²SCAN, by Fröhlich's model and Feynman's solution of it, from the band masses, the Born charges and the vibrations at Γ", "program": "dft", "known_error": "In our tests on six simple semiconductors and halides, the electrons' coupling lay within 20% of the value that follows from measurements in five (listed by Devreese, arXiv:cond-mat/0004497) and was half of it in CuCl (whose measured phonon we took from memory), and holes, edges of d or f bands and compounds of Pb, Bi or Po weren't tested."}, "notes": ["Spin–orbit coupling is left out. Where an edge is made of the levels of Hf, other than s levels, it can change that carrier's mass severalfold, and the other values change with the mass.", "Masses are in electron masses, at the polar phonons' energy from each band edge, and α is the Fröhlich coupling. The model leaves out short-range forces, which can trap a carrier whatever its α.", "Here k is in the reciprocal vectors of the cell that is given.", "The remaining notes are on the crystal's structure and ground state.", "The gap in r²SCAN is typically 20 to 30% too narrow, by our tests."], "values": {"electron_frohlich_coupling": 2.89, "electron_polaron_binding_meV": 222, "electron_polaron_mass_m_e": 1.4, "hole_frohlich_coupling": 4.45, "hole_polaron_binding_meV": 358, "hole_polaron_mass_m_e": 7.9, "mean_longitudinal_polar_phonon_meV": 75}, "structure": {"cell": {"a": 5.363, "b": 8.967, "c": 5.359, "beta": 112.29}, "sites": [["Li", "4e", 0, 0.2407, 0.25], ["Li", "4e", 0, 0.9249, 0.25], ["Hf", "4e", 0, 0.5913, 0.25], ["O", "4c", 0.25, 0.25, 0], ["O", "8f", 0.2298, 0.4243, 0.5135]], "relaxed_in": "r²SCAN", "starting_structure": "a calculated one from the Materials Cloud three-dimensional crystals database, as copied in the data set Massive Atomic Diversity"}, "ground_state": {"method": "r²SCAN", "program": "dft", "energy_above_hull_meV_per_atom": 0, "magnetic_order": "none"}, "notes_on_the_results": {"notes": ["ε∞ is 3.72 and ε₀ is 28.6, and 1/ε∞ − 1/ε₀, as a mean over directions, is 0.232. The longitudinal polar modes that screen most lie between 47 and 99 meV.", "Electrons, at the zone-boundary point k = (0, 1, 0): the conductivity mass is 0.74, and α uses ⟨√m⟩² = 0.79. Summed over the polar modes, α is 2.89, and with a mean phonon of 74 meV the length √(ħ/2mω) is 8.1 Å. The polaron is bound by 222 meV, and its mass is 1.4. With the band's anisotropy, the coupling adds to the polaron's mass, to first order, as α = 3.19 would in a round band. By direction and band, the masses run from about 0.49 to 2.1 or more, so one mass stands for them only roughly.", "Holes, at Γ: the conductivity mass is 2.2, and α uses ⟨√m⟩² = 2.0. Summed over the polar modes, α is 4.45, and with a mean phonon of 75 meV the length √(ħ/2mω) is 5.0 Å. The polaron is bound by 358 meV, and its mass is 7.9. With the band's anisotropy, the coupling adds to the polaron's mass, to first order, as α = 5.16 would in a round band. By direction and band, the masses run from about 0.62 to 3.1 or more, so one mass stands for them only roughly. So heavy a carrier, with so short a length, may really be a small polaron, which this model doesn't describe. Another valley at the zone-boundary point k = (0, 1, 0), 0.10 eV further from the gap, is left out.", "Each band within 0.12 eV of an edge is calculated out to 0.4 Å⁻¹ from it, and interpolated smoothly between the calculated directions. The conductivity mass is from the carriers' mean squared speed in those bands, by Boltzmann's weights. Their kT is set to two fifths of the phonons' energy, so that a parabolic band's current would be carried at that energy.", "For the coupling and the range of masses, a band is taken as a parabola in each direction, which understates α and the polaron's mass where it flattens further out. Where it doesn't reach the phonons' energy, the parabola is fitted where it comes nearest to that, and is rough. In the coupling, a split-off band counts by its Boltzmann factor at 300 K, or is left out if it's over 0.04 eV away and flat in some direction. A polaron's mass is the conductivity mass times the factor that Feynman's whole solution gives for the ellipsoid that best fits its band."]}, "run_times": {"this_property": ["r²SCAN DFPT Γ-point phonons, permittivity and Born charges with their ground state (12 atoms, 84 k-points, further k-points of its own for the field's response): 33 s on 4 vCPUs (AMD EPYC 9R45).", "r²SCAN single point with band energies, 6 runs (12 atoms, 84 k-points): from 10 s (bands at 8 k-points) to 22 s (bands at 105 k-points) on 4 vCPUs (Intel Xeon), summing to 84 s.", "Together these used 7.8 vCPU-minutes."]}}